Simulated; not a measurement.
{"material": "amorphous N₅₂Si₄₈ at 2.627 g/cm³", "family": "covalent amorphous films", "design": {"base": "Si", "second": "N", "second_percent": 52, "third": null, "third_percent": 0, "fourth": null, "fourth_percent": 0, "packing": 89}, "nominal_atomic_percent": {"N": 52.0, "Si": 48.0}, "method": "One cell of this glass, which learned potentials quenched from the melt and DFT then relaxed. One cell's values scatter about the glass's. Springs hindered gas molecules from forming while it was hot, and where there is Si they also hinder any O from bonding to C or H. The density is an input. So fast a quench leaves far more dangling bonds than a real film has, and the composition may really crystallise or unmix. VASP then calculated the cells in r²SCAN+rVV10 at one k-point, without spin. A cell counts as relaxed if no force is over 0.15 eV/Å. A learned potential proposes how the ions follow a strain or a field, and directions in which it slides are pinned. That can leave one cell's modulus a fifth too high. The moduli are Voigt's averages, an upper bound. Neighbours are counted within 0.4 Å of the sum of their covalent radii but not across four-membered rings, and their means are over the atoms other than hydrogen. The mean bond length averages each kind of bond's median, and leaves out bonds to hydrogen. The formation energy is from the elements' crystals and molecules, whose runs had their own cutoff and k-meshes, with no correction. The electrons' responses are plain r²SCAN's. The spectrum is of independent electrons on a finer mesh, with the empty bands raised by HSE06's shift. The index is at 633 nm, from ε∞ in a finite field, with that spectrum's dispersion. A defect's absorption can pull a cell's index below √ε∞.", "check_against_measurements": {"summary": "Against measurements on deposited films, at their measured densities, this method's mean error, and its root-mean-square error in a change, were: Young's modulus 15% high and 31% (9 cases, and 4 with no value); index 31% high and 76% (10 cases, and 7 with no value); dielectric constant κ 4% low and 23% (13 cases, and 1 with no value). Over amorphous materials of all sorts, they were 1% high and 2% for 50 bond lengths, and 1% high and 13% for 53 coordination numbers. The index did no better than predicting no change. No formation energy or thermal conductivity was compared.", "properties": {"Young's modulus": {"bar": "missed, with an error in a change of 31%, against a bar of 22% and 143% for predicting no change", "least_change_taken_as_resolved": "37%"}, "dielectric constant κ": {"bar": "missed, with an error in a change of 23%, against a bar of 15% and 40% for predicting no change", "least_change_taken_as_resolved": "27%"}, "mean bond length": {"bar": "missed, with an error in a change of 2.7% among films, against a bar of 2% and 22% for predicting no change", "least_change_taken_as_resolved": "4%"}, "mean coordination number": {"bar": "missed, with an error in a change of 13% (15% among films), against a bar of 10% and 69% for predicting no change", "least_change_taken_as_resolved": "17%"}}, "failed": {"refractive index": "an error in a change of 76%, against a bar of 3.5% and 18% for predicting no change"}}, "atoms_in_the_cell": {"N": 52, "Si": 48}, "density_g_per_cm3": 2.627, "youngs_modulus_gpa": 200.088, "mean_coordination": 3.46, "mean_bond_length_angstrom": 1.817, "formation_energy_ev_per_atom": -0.854, "pressure_gpa": -5.053, "bulk_modulus_gpa": 124.678, "shear_modulus_gpa": 81.17, "failures": [], "structure_from_the_learned_potential": {"cubic_cell_side_angstrom": 10.949, "positions_angstrom": {"N": [[10.896, 2.827, 8.006], [10.651, 1.678, 3.641], [1.833, 4.836, 7.832], [10.476, 0.407, 6.256], [9.769, 7.677, 2.588], [3.075, 10.644, 2.271], [4.003, 1.742, 0.517], [4.928, 6.333, 5.059], [1.566, 8.313, 1.862], [3.122, 5.713, 2.958], [8.768, 1.32, 1.866], [8.104, 3.342, 3.483], [8.196, 9.629, 6.502], [3.193, 8.464, 4.143], [8.805, 4.694, 8.066], [0.09, 4.912, 10.09], [4.849, 5.329, 7.625], [10.501, 10.14, 1.248], [2.87, 7.297, 6.819], [6.849, 4.238, 5.946], [3.489, 10.828, 7.33], [8.897, 7.688, 8.63], [7.57, 0.863, 4.528], [6.129, 0.582, 7.01], [7.407, 7.377, 0.998], [0.124, 8.594, 6.49], [9.574, 3.067, 10.603], [1.828, 0.03, 4.808], [10.24, 7.516, 0.167], [7.526, 8.134, 4.145], [4.269, 0.466, 4.7], [7.876, 9.659, 2.239], [7.154, 6.83, 6.763], [6.97, 3.066, 0.798], [6.138, 4.761, 3.068], [2.44, 2.318, 9.228], [2.644, 2.201, 6.761], [6.803, 6.001, 9.491], [0.749, 7.306, 8.758], [8.921, 5.123, 1.346], [2.987, 6.179, 9.558], [5.334, 8.861, 6.052], [2.523, 2.62, 2.845], [1.172, 1.614, 0.781], [8.443, 1.956, 7.045], [2.829, 4.157, 0.516], [6.461, 3.283, 8.526], [5.349, 1.394, 2.524], [8.427, 0.396, 10.59], [5.286, 7.447, 2.497], [10.021, 9.908, 4.299], [0.544, 4.015, 1.977]], "Si": [[6.85, 8.203, 2.464], [5.731, 1.787, 0.897], [8.397, 2.107, 0.389], [5.923, 5.658, 6.31], [7.637, 0.599, 6.22], [6.075, 9.281, 9.253], [10.032, 1.412, 7.551], [0.153, 0.342, 4.622], [1.657, 3.12, 7.85], [10.869, 8.451, 1.504], [0.7, 0.034, 0.16], [5.072, 10.117, 7.245], [0.821, 2.327, 2.406], [10.352, 4.319, 0.673], [5.636, 4.727, 9.129], [2.336, 4.291, 2.162], [9.976, 9.689, 6.018], [9.011, 6.836, 1.228], [9.808, 10.743, 9.387], [4.392, 7.421, 0.874], [8.794, 1.786, 3.498], [7.528, 4.202, 2.063], [7.013, 8.288, 5.789], [3.535, 1.466, 8.18], [5.844, 1.654, 8.458], [3.134, 10.231, 3.92], [2.981, 0.78, 5.88], [2.775, 7.458, 2.709], [2.618, 9.52, 0.979], [3.271, 5.872, 7.84], [8.197, 9.27, 8.324], [10.321, 8.075, 9.496], [3.91, 5.296, 10.729], [4.947, 5.958, 3.359], [2.576, 2.486, 10.905], [6.584, 0.331, 10.244], [6.605, 3.578, 4.37], [4.03, 7.782, 5.528], [8.948, 8.915, 3.458], [10.005, 3.89, 9.094], [6.365, 7.342, 10.541], [1.293, 7.844, 7.246], [5.75, 1.377, 4.182], [3.647, 1.361, 2.181], [8.849, 10.674, 1.295], [7.691, 3.524, 7.324], [7.998, 6.294, 8.228], [1.319, 5.764, 9.28]]}}, "structure_relaxed_by_dft": {"cubic_cell_side_angstrom": 10.949, "positions_angstrom": {"N": [[10.889, 2.835, 8.001], [10.648, 1.685, 3.645], [1.872, 4.804, 7.831], [10.469, 0.405, 6.258], [9.808, 7.7, 2.573], [3.023, 10.713, 2.246], [3.997, 1.779, 0.541], [4.939, 6.328, 5.058], [1.619, 8.393, 1.749], [3.113, 5.718, 2.975], [8.744, 1.32, 1.88], [8.085, 3.325, 3.49], [8.185, 9.634, 6.512], [3.221, 8.472, 4.087], [8.792, 4.699, 8.084], [0.111, 4.893, 10.092], [4.871, 5.336, 7.637], [10.43, 10.136, 1.268], [2.876, 7.275, 6.781], [6.847, 4.231, 5.954], [3.485, 10.814, 7.339], [8.903, 7.738, 8.651], [7.558, 0.878, 4.548], [6.124, 0.574, 7.028], [7.456, 7.389, 0.975], [0.139, 8.579, 6.426], [9.559, 3.087, 10.621], [1.819, 0.019, 4.808], [10.293, 7.486, 0.154], [7.564, 8.136, 4.159], [4.259, 0.466, 4.697], [7.843, 9.648, 2.243], [7.162, 6.828, 6.771], [6.959, 3.06, 0.809], [6.111, 4.713, 3.089], [2.429, 2.292, 9.238], [2.651, 2.181, 6.77], [6.812, 6.002, 9.491], [0.732, 7.222, 8.677], [8.911, 5.123, 1.367], [3.002, 6.176, 9.562], [5.339, 8.847, 6.05], [2.525, 2.662, 2.876], [1.151, 1.66, 0.818], [8.446, 1.947, 7.067], [2.804, 4.159, 0.52], [6.45, 3.26, 8.516], [5.338, 1.408, 2.546], [8.362, 0.449, 10.582], [5.379, 7.359, 2.515], [10.003, 9.926, 4.312], [0.54, 4.052, 1.995]], "Si": [[6.881, 8.161, 2.473], [5.709, 1.793, 0.92], [8.39, 2.106, 0.394], [5.929, 5.667, 6.311], [7.641, 0.592, 6.241], [6.022, 9.267, 9.254], [10.035, 1.377, 7.599], [0.145, 0.345, 4.623], [1.651, 3.107, 7.856], [10.908, 8.476, 1.469], [0.614, 0.081, 0.169], [5.072, 10.091, 7.258], [0.828, 2.358, 2.419], [10.356, 4.331, 0.681], [5.647, 4.717, 9.142], [2.335, 4.32, 2.182], [9.968, 9.684, 6.031], [9.063, 6.841, 1.216], [9.885, 10.719, 9.374], [4.436, 7.357, 0.933], [8.795, 1.778, 3.504], [7.516, 4.206, 2.071], [7.03, 8.285, 5.796], [3.503, 1.437, 8.189], [5.82, 1.633, 8.477], [3.104, 10.23, 3.863], [2.969, 0.751, 5.876], [2.814, 7.495, 2.584], [2.646, 9.652, 0.775], [3.29, 5.869, 7.841], [8.173, 9.319, 8.38], [10.399, 8.119, 9.479], [3.925, 5.279, 10.754], [4.923, 5.929, 3.363], [2.541, 2.487, 10.928], [6.557, 0.31, 10.269], [6.603, 3.561, 4.383], [4.03, 7.779, 5.485], [8.972, 8.917, 3.445], [10.006, 3.886, 9.108], [6.362, 7.331, 10.564], [1.276, 7.786, 7.19], [5.745, 1.362, 4.194], [3.618, 1.392, 2.212], [8.8, 10.68, 1.285], [7.702, 3.517, 7.328], [8.016, 6.332, 8.246], [1.341, 5.74, 9.273]]}}, "run_times": ["melt and quenches on learned NEPs in LAMMPS, and an anneal on PET-MAD-S 1.6, 6 runs (100 atoms): 4,340 to 5,564 s each on 4 vCPUs (AMD EPYC).", "r²SCAN+rVV10 relaxation in VASP, 6 runs (100 atoms): 326 to 2,060 s each on 16 vCPUs (AMD EPYC, Intel Xeon).", "r²SCAN response to a field in VASP, 4 runs (100 atoms): 1,260 to 2,058 s each on 16 vCPUs (AMD EPYC, Intel Xeon).", "r²SCAN response to a field in VASP (again, by damped steps, as the Born charges had missed their sum rule), 3 runs (100 atoms): 4,617 to 8,484 s each on 16 vCPUs (AMD EPYC).", "r²SCAN+rVV10 force constants in VASP, 4 runs (100 atoms): 563 to 884 s each on 16 vCPUs (AMD EPYC, Intel Xeon).", "r²SCAN+rVV10 elastic constants in VASP, 6 runs (100 atoms): 1,132 to 1,371 s each on 16 vCPUs (AMD EPYC).", "HSE06 levels in VASP, 4 runs (100 atoms): 91 to 135 s each on 16 vCPUs (AMD EPYC).", "r²SCAN optical spectrum in VASP, 4 runs (100 atoms): 385 to 462 s each on 16 vCPUs (AMD EPYC)."]}